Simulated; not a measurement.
{"formula": "ZnNiOS", "space_group": "P6_3mc", "property": "orbital make-up of the electronic states", "method": {"name": "r²SCAN, with Löwdin's projections of the states", "program": "our DFT code", "known_error": "In our tests on 61 crystals, our DFT code and VASP agreed within 0.05 eV on a centre and 1 point on a share nine times in ten, but another choice of orbitals often changes a share by 10 to 60% of itself, and typically moves a centre by 0.1 eV, or by 0.3 for an early metal's d and 0.7 for a metal's p."}, "notes": ["Our DFT code projects the states on free atoms' orbitals, made orthogonal by Löwdin's method, and our own script averages over energy, so counts and shares are approximate.", "A shell's centre is the mean energy of the middle 80% of its filled states, over all its element's atoms, and its marks are the means around their 10% and 90% points. Its count includes its share of the bonds, so a formally empty shell has one too.", "What a shell has below the lowest energy that is counted, as in the 2s bands of N, O and F, is left out, so its count can be short.", "In our tests against measurement (in arXiv:1505.05245 and arXiv:2007.11150), r²SCAN put the d states of Zn and Cd 1.6 to 3.2 eV too high.", "Energies are from the valence-band top, and states are counted down to −12 eV, or −17 for Zn 3d. A shell may have gaps between its marks, so its centre is a mean and needn't be a level. Weight in a distant band can pull a mark far out, and the centre too.", "The shares of the highest filled and the lowest empty state are means over any states that are degenerate with them. Those within 0.3 eV can differ, since a flatter band nearby can outweigh that state.", "The rest of the states lies in shells that aren't named, such as most elements' outer s, or in no orbital, as between the atoms. Most metals' empty p shells aren't projected on, so their neighbours' counts and shares take in part of that weight.", "The remaining notes are on the crystal's structure and ground state.", "A non-collinear magnetic order, of which none was calculated, may be lower.", "r²SCAN can choose the wrong magnetic order, or give one to a crystal that really has none."], "caution": "The crystal's structure or ground state is in some doubt; see the notes after the results.", "structure": {"cell": {"a": 3.377, "c": 11.082}, "sites": [["Zn", "2a", 0, 0, 0], ["Ni", "2b", "1/3", "2/3", 0.241], ["O", "2a", 0, 0, 0.1679], ["S", "2b", "1/3", "2/3", 0.8838]], "relaxed_in": "r²SCAN", "starting_structure": "a calculated one from the Open Quantum Materials Database"}, "values": {"filled_shells": {"Zn 3d": {"electrons_per_atom": 9.9, "centre_eV": -6.49, "lower_mark_eV": -7.0, "upper_mark_eV": -4.9}, "Ni 3d": {"electrons_per_atom": 8.3, "centre_eV": -2.13, "lower_mark_eV": -4.4, "upper_mark_eV": -0.8}, "O 2p": {"electrons_per_atom": 5.2, "centre_eV": -3.29, "lower_mark_eV": -6.0, "upper_mark_eV": -0.9}, "S 3p": {"electrons_per_atom": 5.1, "centre_eV": -3.32, "lower_mark_eV": -6.6, "upper_mark_eV": -0.6}}, "shares_within_0.3_eV_of_the_valence_band_top_percent": {"S 3p": 57, "Ni 3d": 22, "O 2p": 14, "Zn 3d": 4, "the rest": 3}, "shares_within_0.3_eV_of_the_conduction_band_bottom_percent": {"Ni 3d": 75, "O 2p": 7, "S 3p": 5, "the rest": 13}, "shares_of_the_highest_filled_state_percent": {"S 3p": 55, "Ni 3d": 24, "O 2p": 15, "Zn 3d": 3, "the rest": 3}, "shares_of_the_lowest_empty_state_percent": {"Ni 3d": 76, "O 2p": 5, "S 3p": 2, "the rest": 17}}, "ground_state": {"method": "r²SCAN", "program": "our DFT code", "energy_above_hull_meV_per_atom": 264, "magnetic_order": "antiferromagnetic"}, "notes_on_the_results": {"notes": ["The remaining notes are on the crystal's structure and ground state.", "In its magnetic order, a distortion strains the crystal by up to 0.2% and shifts atoms by up to 0.01 Å, which is averaged out in the structure that is given.", "Without a U, the gap in r²SCAN of a compound with moments on an open d shell can be several times too narrow."]}, "run_times": {"this_property": ["Our DFT code, r²SCAN single point with density of states (32 atoms, 60 k-points, 400-point k-mesh for the density of states, spin-polarised): 2.5 min on 16 vCPUs (AMD EPYC)."]}}